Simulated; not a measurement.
{"material": "β-Al₁.₂₅In₀.₂₅Ga₀.₅O₃/β-Al₀.₅Ga₁.₅O₃ on β-Al₀.₅Ga₁.₅O₃(001)", "family": "junctions of β-Ga₂O₃'s alloys", "design": {"substrate": "beta-Al0.5Ga1.5O3", "face": "001", "first": "beta-Al1.25In0.25Ga0.5O3", "second": "beta-Al0.5Ga1.5O3"}, "junction": "β-Al₁.₂₅In₀.₂₅Ga₀.₅O₃/β-Al₀.₅Ga₁.₅O₃ on β-Al₀.₅Ga₁.₅O₃(001)", "structure": "β-gallia", "substrate": "β-Al₀.₅Ga₁.₅O₃", "face": "(001)", "method": {"program": "dft", "version": "0.2.0 for most permittivities and relaxations of superlattices", "settings": "PAW at 520 eV. Each layer is relaxed in r²SCAN as a strained bulk crystal. Its band edges are those of a dielectric-dependent hybrid, which is PBE0 with its share of exact exchange set once to the inverse of the layer's electronic permittivity in r²SCAN. r²SCAN adds the shifts from a finer k-mesh and from spin–orbit coupling. The potentials at the atoms of an r²SCAN superlattice line up the two layers, whose middles are held while the interfaces relax, and the barriers are the mean of its two interfaces'."}, "check_against_measurements": {"summary": "The barrier for electrons was compared with 10 measured junctions of β-(Al,Ga)₂O₃ on β-Ga₂O₃ (Bhuiyan et al., 2020, 2021 and 2023; Wakabayashi et al., 2018), each a valence offset from photoemission plus measured gaps, with up to 52% Al, which was rounded to eighths. Its mean error was 0.07 eV in a value and 0.12 eV in a change between two junctions, but nine of the ten come from one laboratory and are uncertain by 0.15 to 0.2 eV, and four are on (100), which isn't offered here since its calculated value depends by up to 0.2 eV on where the alloy's cell is cut. The barrier for holes, on which the type of alignment rests, failed its check, and the face's effect, alloys with In or more Al, other substrates and the gaps are unchecked.", "properties": {"barrier for electrons": {"bar": "met", "least_change_taken_as_resolved": "0.2 eV"}}, "failed": {"barrier for holes": "an error in a change of 0.133 eV, against a bar of 0.06 and 0.125 for predicting no change"}}, "warnings": "An alloy is one small ordered cell, the interfaces are undoped, and the atoms don't vibrate. Whether a layer could be grown, or would relax its strain, separate or take another structure, is untested.", "definitions": "The barrier for electrons is the second layer's conduction edge less the first's, and that for holes is the first's valence edge less the second's. Of the four methods, the last is the result, and the only one that the check against measurements speaks of. The substrate only sets the lattice in the plane. Strain is positive under tension, against a lattice that in an alloy is interpolated linearly between calculated ones.", "barriers_from_the_first_layer_into_the_second_eV": {"r²SCAN": {"electrons": -0.259, "holes": -0.002}, "HSE06": {"electrons": -0.201, "holes": -0.027}, "dielectric-dependent hybrid": {"electrons": -0.273, "holes": -0.178}, "that hybrid with spin–orbit coupling": {"electrons": -0.274, "holes": -0.177}}, "calculated_alignment": "straddling (type I)", "layers": [{"material": "β-Al₁.₂₅In₀.₂₅Ga₀.₅O₃", "is_an_ordered_model_of_an_alloy": true, "strains_along_the_cell_vectors_in_the_plane_percent": [-0.12, 0.07], "principal_strains_in_the_plane_percent": [-0.12, 0.07], "strain_along_the_growth_percent": 0.28, "mean_bonds_A": {"In–O": 2.127, "Al–O": 1.951, "Al–O in tetrahedra": 1.783, "Ga–O in tetrahedra": 1.837}, "electronic_permittivity_r2scan": 3.31, "share_of_exact_exchange": 0.302, "orbitals_of_the_edges_r2scan": {"valence": {"O 2p": 0.978, "Al 3p": 0.013}, "conduction": {"O 2s": 0.278, "O 2p": 0.115, "In 5s": 0.178, "In 5p": 0.007, "Al 3s": 0.153, "Al 3p": 0.015, "Ga 4s": 0.251}}, "gap_eV": {"r²SCAN": 3.632, "HSE06": 4.729, "dielectric-dependent hybrid": 5.997, "that hybrid with spin–orbit coupling": 5.998}, "structure_before_relaxing_A": {"symbols": ["O", "O", "O", "O", "O", "O", "O", "O", "O", "O", "O", "O", "In", "Al", "Al", "Al", "Al", "Ga", "Al", "Ga"], "cell": [[12.142, 0.0, 0.0], [0.0, 3.007, 0.0], [-1.338274, 0.0, 5.585906]], "positions": [[1.85622, 0.0, 0.61445], [7.92722, 1.5035, 0.61445], [5.678496, 0.0, 1.435578], [11.749496, 1.5035, 1.435578], [9.456608, 0.0, 2.441041], [3.385608, 1.5035, 2.441041], [1.347118, 0.0, 3.144865], [7.418118, 1.5035, 3.144865], [5.125231, 0.0, 4.150328], [-0.945769, 1.5035, 4.150328], [8.947507, 0.0, 4.971456], [2.876507, 1.5035, 4.971456], [7.593502, 0.0, 1.753974], [1.522502, 1.5035, 1.753974], [3.210224, 0.0, 3.831931], [9.281224, 1.5035, 3.831931], [10.774874, 0.0, 1.145111], [4.703874, 1.5035, 1.145111], [0.028853, 0.0, 4.440795], [6.099853, 1.5035, 4.440795]]}, "structure_after_relaxing_A": {"symbols": ["O", "O", "O", "O", "O", "O", "O", "O", "O", "O", "O", "O", "In", "Al", "Al", "Al", "Al", "Ga", "Al", "Ga"], "cell": [[12.142, 0.0, 0.0], [0.0, 3.007, 0.0], [-1.336905, 0.0, 5.600363]], "positions": [[1.780614, -0.0, 0.632846], [8.01654, 1.5035, 0.4427], [5.51995, -0.0, 1.350427], [11.774965, 1.5035, 1.47177], [9.663507, 0.0, 2.554936], [3.249447, 1.5035, 2.417494], [1.295477, -0.0, 3.162586], [7.539431, 1.5035, 3.335128], [4.984007, -0.0, 4.055088], [-0.837879, 1.5035, 4.235015], [9.184113, 0.0, 5.074997], [2.814447, 1.5035, 4.862428], [7.604963, 0.0, 1.793252], [1.448895, 1.5035, 1.773241], [3.118175, -0.0, 3.750617], [9.449379, 1.5035, 3.957511], [10.876298, 0.0, 1.212882], [4.51613, 1.5035, 1.049426], [0.055956, 0.0, 4.493408], [5.996534, 1.5035, 4.377873]]}}, {"material": "β-Al₀.₅Ga₁.₅O₃", "is_an_ordered_model_of_an_alloy": true, "strains_along_the_cell_vectors_in_the_plane_percent": [0.0, 0.0], "principal_strains_in_the_plane_percent": [0.0, 0.0], "strain_along_the_growth_percent": -0.04, "mean_bonds_A": {"Al–O": 1.941, "Ga–O": 1.989, "Ga–O in tetrahedra": 1.843}, "electronic_permittivity_r2scan": 3.56, "share_of_exact_exchange": 0.281, "orbitals_of_the_edges_r2scan": {"valence": {"O 2p": 0.984, "Ga 3d": 0.011}, "conduction": {"O 2s": 0.307, "O 2p": 0.046, "Al 3s": 0.075, "Ga 4s": 0.56, "Ga 4p": 0.012}}, "gap_eV": {"r²SCAN": 3.371, "HSE06": 4.501, "dielectric-dependent hybrid": 5.546, "that hybrid with spin–orbit coupling": 5.547}, "structure_before_relaxing_A": {"symbols": ["O", "O", "O", "O", "O", "O", "O", "O", "O", "O", "O", "O", "Al", "Ga", "Al", "Ga", "Ga", "Ga", "Ga", "Ga"], "cell": [[12.142, 0.0, 0.0], [0.0, 3.007, 0.0], [-1.381025, 0.0, 5.593022]], "positions": [[1.851517, 0.0, 0.615232], [7.922517, 1.5035, 0.615232], [5.667508, 0.0, 1.437407], [11.738508, 1.5035, 1.437407], [9.437926, 0.0, 2.44415], [3.366926, 1.5035, 2.44415], [1.323049, 0.0, 3.148871], [7.394049, 1.5035, 3.148871], [5.093466, 0.0, 4.155615], [-0.977534, 1.5035, 4.155615], [8.909457, 0.0, 4.977789], [2.838457, 1.5035, 4.977789], [7.580078, 0.0, 1.756209], [1.509078, 1.5035, 1.756209], [3.180897, 0.0, 3.836813], [9.251897, 1.5035, 3.836813], [10.76611, 0.0, 1.146569], [4.69511, 1.5035, 1.146569], [-0.005135, 0.0, 4.446452], [6.065865, 1.5035, 4.446452]]}, "structure_after_relaxing_A": {"symbols": ["O", "O", "O", "O", "O", "O", "O", "O", "O", "O", "O", "O", "Al", "Ga", "Al", "Ga", "Ga", "Ga", "Ga", "Ga"], "cell": [[12.142, 0.0, 0.0], [0.0, 3.007, 0.0], [-1.398956, 0.0, 5.590977]], "positions": [[1.877135, 0.0, 0.618716], [7.864359, 1.5035, 0.645407], [5.711244, -0.0, 1.439078], [11.747509, 1.5035, 1.44477], [9.363548, 0.0, 2.403462], [3.390356, 1.5035, 2.484016], [1.379497, -0.0, 3.187515], [7.352688, 1.5035, 3.106961], [5.0318, 0.0, 4.151899], [-1.004464, 1.5035, 4.146208], [8.865909, -0.0, 4.972262], [2.878685, 1.5035, 4.94557], [7.536525, -0.0, 1.753501], [1.518086, 1.5035, 1.78047], [3.20652, 0.0, 3.837476], [9.224958, 1.5035, 3.810507], [10.737857, 0.0, 1.147074], [4.699772, 1.5035, 1.14132], [0.005188, -0.0, 4.443904], [6.043272, 1.5035, 4.449657]]}}], "superlattice": {"thicknesses_A": {"β-Al₀.₅Ga₁.₅O₃": 14.0, "β-Al₁.₂₅In₀.₂₅Ga₀.₅O₃": 14.0}, "atoms_held": [1, 4, 7, 10, 13, 16, 19, 21, 23, 25, 26, 28, 31, 34, 37, 39, 41, 44, 46, 48, 51, 53, 54, 56, 58, 60, 63, 66, 69, 72, 75, 78, 80, 82, 85, 88, 91, 93, 95, 98], "structure_before_relaxing_A": {"symbols": ["O", "O", "O", "O", "O", "O", "O", "O", "O", "O", "O", "O", "O", "O", "O", "O", "O", "O", "O", "O", "O", "O", "O", "O", "O", "O", "O", "O", "O", "O", "Al", "Al", "Al", "Ga", "Ga", "Ga", "Al", "Al", "Ga", "Ga", "Ga", "Ga", "Ga", "Ga", "Ga", "Ga", "Ga", "Ga", "Ga", "Ga", "O", "O", "O", "O", "O", "O", "O", "O", "O", "O", "O", "O", "O", "O", "O", "O", "O", "O", "O", "O", "O", "O", "O", "O", "O", "O", "O", "O", "O", "O", "In", "In", "Al", "Al", "Al", "Al", "Al", "Al", "Al", "Al", "Al", "Al", "Ga", "Ga", "Al", "Al", "Al", "Ga", "Ga", "Ga"], "cell": [[12.142, 0.0, 0.0], [0.0, 3.007, 0.0], [5.302348, 0.0, 27.97835]], "positions": [[1.877135, 0.0, 0.618716], [12.620179, 0.0, 6.209693], [11.221223, 0.0, 11.80067], [7.864359, 1.5035, 0.645407], [6.465403, 1.5035, 6.236384], [5.066447, 1.5035, 11.827361], [5.711244, 0.0, 1.439078], [4.312288, 0.0, 7.030055], [2.913332, 0.0, 12.621032], [11.747509, 1.5035, 1.44477], [10.348553, 1.5035, 7.035747], [8.949597, 1.5035, 12.626724], [9.363548, 0.0, 2.403462], [7.964592, 0.0, 7.994439], [6.565636, 0.0, 13.585416], [3.390356, 1.5035, 2.484016], [1.9914, 1.5035, 8.074993], [12.734444, 1.5035, 13.66597], [1.379497, 0.0, 3.187515], [12.122541, 0.0, 8.778492], [7.352688, 1.5035, 3.106961], [5.953732, 1.5035, 8.697938], [5.0318, 0.0, 4.151899], [3.632844, 0.0, 9.742876], [11.137536, 1.5035, 4.146208], [9.73858, 1.5035, 9.737185], [8.865909, 0.0, 4.972262], [7.466953, 0.0, 10.563239], [2.878685, 1.5035, 4.94557], [13.621729, 1.5035, 10.536547], [7.536525, 0.0, 1.753501], [6.137569, 0.0, 7.344478], [4.738613, 0.0, 12.935455], [1.518086, 1.5035, 1.78047], [12.26113, 1.5035, 7.371447], [10.862174, 1.5035, 12.962424], [3.20652, 0.0, 3.837476], [1.807564, 0.0, 9.428453], [9.224958, 1.5035, 3.810507], [7.826002, 1.5035, 9.401484], [10.737857, 0.0, 1.147074], [9.338901, 0.0, 6.738051], [7.939945, 0.0, 12.329028], [4.699772, 1.5035, 1.14132], [3.300816, 1.5035, 6.732297], [14.04386, 1.5035, 12.323274], [12.147188, 0.0, 4.443904], [10.748232, 0.0, 10.034881], [6.043272, 1.5035, 4.449657], [4.644316, 1.5035, 10.040634], [9.756772, 0.0, 17.41047], [8.419867, 0.0, 23.010833], [3.850698, 1.5035, 17.220324], [14.655793, 1.5035, 22.820687], [13.496108, 0.0, 18.128051], [12.159203, 0.0, 23.728414], [7.609123, 1.5035, 18.249394], [6.272218, 1.5035, 23.849757], [5.497665, 0.0, 19.33256], [16.30276, 0.0, 24.932923], [11.225605, 1.5035, 19.195118], [9.8887, 1.5035, 24.795481], [10.60854, 0.0, 14.339847], [9.271635, 0.0, 19.94021], [7.93473, 0.0, 25.540573], [4.710494, 1.5035, 14.512389], [15.515589, 1.5035, 20.112752], [14.178684, 1.5035, 25.713115], [14.29707, 0.0, 15.232349], [12.960165, 0.0, 20.832712], [11.62326, 0.0, 26.433075], [8.475184, 1.5035, 15.412276], [7.138279, 1.5035, 21.012639], [5.801374, 1.5035, 26.613002], [6.355176, 0.0, 16.252258], [5.018271, 0.0, 21.852621], [15.823366, 0.0, 27.452984], [12.12751, 1.5035, 16.039689], [10.790605, 1.5035, 21.640052], [9.4537, 1.5035, 27.240415], [15.581121, 0.0, 18.570876], [14.244216, 0.0, 24.171239], [9.425053, 1.5035, 18.550865], [8.088148, 1.5035, 24.151228], [12.431238, 0.0, 14.927878], [11.094333, 0.0, 20.528241], [9.757428, 0.0, 26.128604], [6.620442, 1.5035, 15.134772], [5.283537, 1.5035, 20.735135], [16.088632, 1.5035, 26.335498], [6.710456, 0.0, 17.990506], [5.373551, 0.0, 23.590869], [12.492288, 1.5035, 17.82705], [11.155383, 1.5035, 23.427413], [9.369019, 0.0, 15.670669], [8.032114, 0.0, 21.271032], [6.695209, 0.0, 26.871395], [3.167597, 1.5035, 15.555134], [13.972692, 1.5035, 21.155497], [12.635787, 1.5035, 26.75586]]}, "structure_after_relaxing_A": {"symbols": ["O", "O", "O", "O", "O", "O", "O", "O", "O", "O", "O", "O", "O", "O", "O", "O", "O", "O", "O", "O", "O", "O", "O", "O", "O", "O", "O", "O", "O", "O", "Al", "Al", "Al", "Ga", "Ga", "Ga", "Al", "Al", "Ga", "Ga", "Ga", "Ga", "Ga", "Ga", "Ga", "Ga", "Ga", "Ga", "Ga", "Ga", "O", "O", "O", "O", "O", "O", "O", "O", "O", "O", "O", "O", "O", "O", "O", "O", "O", "O", "O", "O", "O", "O", "O", "O", "O", "O", "O", "O", "O", "O", "In", "In", "Al", "Al", "Al", "Al", "Al", "Al", "Al", "Al", "Al", "Al", "Ga", "Ga", "Al", "Al", "Al", "Ga", "Ga", "Ga"], "cell": [[12.142, 0.0, 0.0], [0.0, 3.007, 0.0], [5.302348, 0.0, 27.97835]], "positions": [[1.844025, 0.0, 0.562192], [12.620179, 0.0, 6.209693], [11.195062, -0.0, 11.81249], [7.84295, 1.5035, 0.655077], [6.465403, 1.5035, 6.236384], [5.118709, 1.5035, 11.852171], [5.703721, 0.0, 1.405719], [4.312288, 0.0, 7.030055], [2.963615, -0.0, 12.659578], [11.750607, 1.5035, 1.503471], [10.348553, 1.5035, 7.035747], [8.925947, 1.5035, 12.605301], [9.359035, 0.0, 2.397396], [7.964592, 0.0, 7.994439], [6.625915, -0.0, 13.694381], [3.383706, 1.5035, 2.463422], [1.9914, 1.5035, 8.074993], [12.715832, 1.5035, 13.634679], [1.382755, 0.0, 3.182867], [12.122541, 0.0, 8.778492], [7.348198, 1.5035, 3.106394], [5.953732, 1.5035, 8.697938], [5.030844, 0.0, 4.137263], [3.632844, 0.0, 9.742876], [11.131768, 1.5035, 4.1645], [9.73858, 1.5035, 9.737185], [8.865909, 0.0, 4.972262], [7.456186, -0.0, 10.56695], [2.878685, 1.5035, 4.94557], [13.638036, 1.5035, 10.548696], [7.527539, -0.0, 1.770315], [6.137569, 0.0, 7.344478], [4.820445, -0.0, 12.987451], [1.521552, 1.5035, 1.748609], [12.26113, 1.5035, 7.371447], [10.815141, 1.5035, 12.971492], [3.195856, -0.0, 3.833486], [1.807564, 0.0, 9.428453], [9.23053, 1.5035, 3.812897], [7.826002, 1.5035, 9.401484], [10.760414, -0.0, 1.162358], [9.338901, 0.0, 6.738051], [7.916415, -0.0, 12.343463], [4.684231, 1.5035, 1.119448], [3.300816, 1.5035, 6.732297], [14.075379, 1.5035, 12.331392], [12.147188, 0.0, 4.443904], [10.744404, -0.0, 10.043076], [6.043272, 1.5035, 4.449657], [4.654219, 1.5035, 10.060347], [9.726873, 0.0, 17.392192], [8.419867, 0.0, 23.010833], [3.892236, 1.5035, 17.214956], [14.655793, 1.5035, 22.820687], [13.496108, 0.0, 18.128051], [12.150027, 0.0, 23.715084], [7.609123, 1.5035, 18.249394], [6.278381, 1.5035, 23.867872], [5.497665, 0.0, 19.33256], [16.286065, 0.0, 24.902484], [11.225605, 1.5035, 19.195118], [9.907754, 1.5035, 24.819597], [10.651675, -0.0, 14.39585], [9.271635, 0.0, 19.94021], [7.963735, -0.0, 25.561501], [4.675834, 1.5035, 14.343062], [15.515589, 1.5035, 20.112752], [14.159689, 1.5035, 25.726962], [14.3427, -0.0, 15.298138], [12.960165, 0.0, 20.832712], [11.687047, 0.0, 26.462048], [8.419709, 1.5035, 15.34501], [7.138279, 1.5035, 21.012639], [5.773927, 1.5035, 26.601139], [6.308618, -0.0, 16.229275], [5.018271, 0.0, 21.852621], [15.748578, 0.0, 27.348206], [12.155298, 1.5035, 16.053523], [10.790605, 1.5035, 21.640052], [9.554045, 1.5035, 27.305546], [15.581121, 0.0, 18.570876], [14.206327, -0.0, 24.174023], [9.425053, 1.5035, 18.550865], [8.10985, 1.5035, 24.162678], [12.502947, -0.0, 14.966416], [11.094333, 0.0, 20.528241], [9.8098, -0.0, 26.179092], [6.525665, 1.5035, 15.089586], [5.283537, 1.5035, 20.735135], [16.067782, 1.5035, 26.263566], [6.699398, 0.0, 17.975781], [5.373551, 0.0, 23.590869], [12.501788, 1.5035, 17.833159], [11.155383, 1.5035, 23.427413], [9.328552, -0.0, 15.651637], [8.032114, 0.0, 21.271032], [6.683912, 0.0, 26.833319], [3.234452, 1.5035, 15.524712], [13.972692, 1.5035, 21.155497], [12.674783, 1.5035, 26.873819]]}}, "run_times": ["r²SCAN relaxation of a strained layer in the DFT code, 2 runs (20 atoms): 17 to 37 s each on 16 vCPUs (AMD EPYC, Intel Xeon).", "r²SCAN bands and permittivity of a strained layer in the DFT code, 2 runs (20 atoms): 76 to 79 s each on 16 vCPUs (AMD EPYC).", "r²SCAN, HSE06, dielectric-dependent hybrid and spin–orbit levels of a strained layer in the DFT code, 2 runs (20 atoms): 54 to 100 s each on 16 vCPUs (AMD EPYC, Intel Xeon).", "r²SCAN relaxation of the superlattice (100 atoms): 142 s on 16 vCPUs (Intel Xeon)."]}